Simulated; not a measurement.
{"material": "amorphous SiO₂/largely crystalline HfO₂ with an oxide layer of 75% Sc and 25% Bi", "family": "dipole layers between amorphous silica and largely crystalline hafnia", "design": {"dopant": "Bi", "codopant": "Sc", "share": 75}, "added_cations_1e14_per_cm2": {"Bi": 1.81, "Sc": 5.44}, "method": "Learned potentials made this structure. NEP89 quenched the two films, and PET-MAD relaxed them, and then, with every mass set to 25 u, melted the middle of the stack at 5000 K, held it at 3200 K for 4.5 ps, cooled it to 1400 K in 9 ps and then to 100 K, and relaxed it. r²SCAN at 500 eV (PAW, Γ point, dipole correction) then relaxed it for up to 12 steps, towards 0.12 eV/Å. Atoms tagged 0 stayed where the potentials put them, and those tagged 2 moved as one body. The undoped stacks' and crystalline oxides' values were calculated beforehand in the DFT code, with the same PAW files. A threshold shift is the vacuum step of a blank, which is the same stack with a layer of HfO₂, less this stack's.", "check_against_measurements": "This method missed its check: for six elements, differences between mean shifts were 0.32 V off, where 0.25 was allowed and predicting no change gives 0.44. That supports a large change's direction, and not its size. The other quantities are unchecked. No measured shift was compared for Bi. Measured with Sc alone, in other stacks: −0.05 V for a whole film of its oxide, with fixed charge taken out (Adachi et al., ECS Transactions 11(4), 157, 2007).", "limits": "There is no silicon channel, gate metal or fixed charge, and the layer was put at the interface by hand. The potentials have no explicit long-range electrostatics. PET-MAD's energies favour large dipoles more than r²SCAN's do, so it probably exaggerates differences between layers. The slab's free faces can set its gap. The melt's height is fixed by an assumed volume for each oxide, which the added thickness mostly repeats.", "note": "This is one small glass. Its step scatters from glass to glass by 0.6 to 1.2 V, depending on the layer, so only the mean of many is a prediction. A state's shares are as the DFT code divides it among the atoms, and another division would give other shares.", "zero_of_the_shifts": "The blank only adds HfO₂ to HfO₂, which should shift nothing, yet its vacuum step lies 0.26 ± 0.05 V from that of the stack with no layer, for an unknown cause. So the zero of these shifts is unsure by about that much, and those from the blank were mostly more negative than the measured ones.", "threshold_shift_of_all_cells_V": {"mean": -0.292, "standard_error": 0.066, "cells": 126, "mean_from_the_stack_with_no_layer": -0.022}, "r2SCAN": {"vacuum_step_hafnia_less_silica_eV": -1.522, "slab_gap_eV": 3.631, "highest_filled_state_shares": {"O": 0.76, "Si": 0.01, "Hf": 0.01, "Sc": 0.04, "Bi": 0.18}, "lowest_empty_state_shares": {"O": 0.41, "Si": 0.02, "Hf": 0.03, "Sc": 0.03, "Bi": 0.52}, "threshold_shift_V": 0.233, "largest_force_left_eV_per_angstrom": 0.087, "dopants": {"Bi": {"effective_coordination_number": 3.39, "oxygen_bond_angstrom": 2.185, "share_of_its_oxygens_on_Si": 0.43, "share_of_its_oxygens_on_Hf": 0.29}, "Sc": {"effective_coordination_number": 4.89, "oxygen_bond_angstrom": 2.085, "share_of_its_oxygens_on_Si": 0.48, "share_of_its_oxygens_on_Hf": 0.48}}, "Si_O_Si_bridges": 43, "oxygens_on_one_Si": 11, "O_O_bonds": 0}, "structure_from_the_learned_potentials": {"cell_angstrom": [10.5, 10.5, 29.0], "elements": "O O O Si O Si Si Si Si O O O Si O O Si O O Si O Si O O Si O Si O Si O Si O O O O O Si O O Si O Si O O O O O O Si O O O O O O O Si O Si Si Si Si O Si O O O O O Si O O O O Hf O Hf Hf O O O O O O O O O Hf Hf O O O Hf O Hf O O O O Hf O Hf O O O Hf O Hf Hf O O O O Hf Hf Hf O Hf Hf O Hf O O O Hf Hf Hf O O O Hf O Hf O O O O O O O O Hf O O O Sc O O Sc O O Sc O O Bi O Sc O O O O Sc O Bi Sc", "tags": "10100111100101111100001100001000111111010101001000010001111010110101010022122122122221112121112222212211211121221221111211112212122111212111122211111111111111111111", "positions_angstrom": [[0.715, 4.186, 10.348], [8.64, 5.703, 7.581], [1.568, 9.798, 9.366], [5.654, 4.928, 6.771], [6.681, 10.021, 8.88], [6.089, 1.009, 9.137], [9.742, 3.837, 10.903], [4.382, 4.177, 12.931], [1.699, 4.902, 9.3], [6.353, 4.644, 8.217], [8.553, 8.902, 7.462], [4.958, 3.037, 11.899], [1.719, 0.686, 8.562], [0.448, 10.492, 11.585], [9.937, 5.102, 14.864], [0.337, 9.23, 10.472], [5.098, 0.762, 10.502], [9.357, 9.928, 9.715], [2.967, 1.622, 5.992], [2.766, 3.223, 5.682], [8.082, 9.222, 8.96], [2.188, 3.916, 8.05], [7.819, 7.82, 9.759], [0.888, 1.564, 11.295], [8.873, 7.211, 5.434], [7.969, 4.474, 8.427], [9.904, 9.843, 5.421], [2.728, 4.519, 6.635], [9.067, 2.71, 14.255], [0.227, 0.651, 5.962], [0.451, 7.987, 6.803], [4.494, 1.259, 5.499], [7.447, 4.745, 13.872], [6.848, 2.21, 9.95], [8.564, 4.391, 9.93], [2.673, 7.482, 9.708], [1.612, 1.721, 9.839], [7.06, 9.245, 11.786], [8.563, 2.838, 6.04], [1.598, 2.111, 12.592], [8.208, 5.837, 6.01], [9.521, 8.548, 11.694], [2.876, 1.287, 7.587], [7.082, 1.378, 12.379], [8.455, 3.114, 7.653], [5.592, 3.574, 5.905], [2.804, 4.527, 12.841], [9.53, 8.482, 6.249], [0.432, 0.506, 7.578], [6.58, 5.996, 5.963], [1.726, 0.815, 5.3], [2.86, 5.829, 9.967], [4.114, 5.325, 6.896], [0.811, 6.047, 8.589], [7.326, 1.817, 5.624], [8.024, 7.974, 11.373], [5.273, 5.477, 12.644], [6.018, 1.971, 11.375], [6.629, 6.042, 13.319], [1.43, 6.865, 7.337], [8.212, 1.488, 14.9], [1.761, 5.754, 6.186], [8.992, 4.283, 13.856], [9.817, 2.19, 11.127], [8.563, 4.352, 5.354], [4.404, 3.553, 14.475], [5.712, 1.647, 7.738], [3.879, 8.267, 10.422], [5.797, 2.002, 6.167], [9.576, 4.481, 12.361], [2.737, 7.598, 7.968], [9.898, 2.016, 5.658], [8.241, 3.036, 21.886], [9.715, 10.035, 23.271], [4.189, 6.336, 17.843], [9.716, 3.035, 23.271], [1.877, 8.285, 22.168], [6.837, 8.361, 20.116], [0.51, 4.783, 23.638], [2.99, 6.535, 21.883], [9.648, 1.207, 19.688], [5.711, 6.537, 21.689], [8.569, 1.286, 23.699], [3.318, 4.785, 23.697], [8.239, 6.538, 21.887], [4.261, 4.753, 19.81], [5.415, 3.033, 19.549], [0.355, 6.25, 16.219], [0.51, 8.286, 23.641], [1.56, 2.99, 18.018], [5.71, 10.035, 21.69], [5.588, 10.055, 19.669], [3.7, 1.048, 16.251], [0.205, 6.498, 19.603], [0.464, 3.034, 21.683], [5.758, 1.285, 23.646], [2.992, 3.035, 21.882], [8.57, 8.287, 23.7], [4.464, 3.034, 23.273], [4.397, 8.5, 16.481], [7.128, 1.286, 22.175], [3.317, 1.286, 23.696], [7.784, 8.274, 16.398], [9.226, 3.115, 18.03], [7.129, 4.786, 22.173], [9.557, 9.796, 17.92], [5.324, 6.511, 19.604], [0.468, 9.951, 19.519], [0.461, 10.034, 21.684], [6.8, 4.686, 19.918], [0.462, 6.536, 21.684], [8.571, 4.788, 23.698], [8.092, 8.346, 18.441], [7.126, 8.286, 22.176], [1.88, 4.783, 22.168], [1.634, 1.263, 19.985], [2.79, 4.814, 18.144], [2.824, 1.392, 18.033], [9.59, 8.172, 19.79], [4.461, 10.035, 23.274], [1.626, 8.275, 20.036], [2.026, 5.034, 16.156], [1.6, 4.798, 19.912], [7.975, 4.724, 18.218], [1.878, 1.286, 22.167], [9.715, 6.536, 23.271], [1.516, 6.658, 17.998], [5.759, 4.784, 23.643], [4.35, 1.17, 19.342], [4.462, 6.534, 23.273], [5.714, 3.034, 21.689], [8.232, 1.268, 18.291], [4.24, 9.853, 13.308], [1.952, 10.037, 18.021], [3.317, 8.285, 23.695], [4.374, 8.414, 19.442], [0.51, 1.286, 23.639], [6.843, 1.327, 20.08], [6.625, 4.92, 16.554], [0.245, 8.083, 15.626], [0.174, 3.051, 19.548], [2.989, 10.035, 21.884], [8.238, 10.036, 21.887], [5.758, 8.285, 23.648], [9.299, 9.414, 15.84], [1.197, 7.818, 10.494], [7.568, 6.661, 12.15], [4.927, 9.401, 11.603], [9.535, 4.822, 19.812], [4.148, 3.269, 17.748], [5.959, 6.978, 16.373], [8.823, 1.008, 16.328], [6.676, 1.868, 15.189], [2.073, 3.324, 14.376], [9.428, 6.257, 17.718], [8.678, 0.14, 12.083], [8.668, 0.095, 14.092], [6.848, 6.683, 18.292], [6.204, 7.078, 14.445], [6.728, 2.786, 17.998], [3.0, 8.198, 17.985], [6.914, 10.087, 18.18], [5.028, 10.166, 15.241], [5.606, 3.25, 16.17]]}, "structure_after_r2SCAN": {"cell_angstrom": [10.5, 10.5, 29.0], "elements": "O O O Si O Si Si Si Si O O O Si O O Si O O Si O Si O O Si O Si O Si O Si O O O O O Si O O Si O Si O O O O O O Si O O O O O O O Si O Si Si Si Si O Si O O O O O Si O O O O Hf O Hf Hf O O O O O O O O O Hf Hf O O O Hf O Hf O O O O Hf O Hf O O O Hf O Hf Hf O O O O Hf Hf Hf O Hf Hf O Hf O O O Hf Hf Hf O O O Hf O Hf O O O O O O O O Hf O O O Sc O O Sc O O Sc O O Bi O Sc O O O O Sc O Bi Sc", "tags": "10100111100101111100001100001000111111010101001000010001111010110101010022122122122221112121112222212211211121221221111211112212122111212111122211111111111111111111", "positions_angstrom": [[0.772, 4.151, 10.304], [8.64, 5.703, 7.581], [1.564, 9.779, 9.332], [5.654, 4.928, 6.771], [6.681, 10.021, 8.88], [6.119, 1.014, 9.121], [9.805, 3.828, 10.865], [4.624, 4.192, 12.91], [1.731, 4.911, 9.283], [6.353, 4.644, 8.217], [8.553, 8.902, 7.462], [5.12, 3.049, 11.849], [1.719, 0.686, 8.562], [0.522, 10.488, 11.573], [10.19, 5.065, 14.833], [0.424, 9.198, 10.484], [5.154, 0.77, 10.495], [9.336, 9.955, 9.74], [2.967, 1.622, 5.992], [2.766, 3.223, 5.682], [8.082, 9.222, 8.96], [2.188, 3.916, 8.05], [7.87, 7.794, 9.724], [0.963, 1.57, 11.308], [8.873, 7.211, 5.434], [7.969, 4.474, 8.427], [9.904, 9.843, 5.421], [2.728, 4.519, 6.635], [9.362, 2.688, 14.141], [0.227, 0.651, 5.962], [0.451, 7.987, 6.803], [4.494, 1.259, 5.499], [7.666, 4.684, 13.839], [6.952, 2.168, 9.92], [8.597, 4.376, 9.922], [2.759, 7.464, 9.682], [1.672, 1.701, 9.845], [7.205, 9.18, 11.767], [8.563, 2.838, 6.04], [1.676, 2.129, 12.59], [8.208, 5.837, 6.01], [9.677, 8.49, 11.603], [2.876, 1.287, 7.587], [7.17, 1.313, 12.345], [8.455, 3.114, 7.653], [5.592, 3.574, 5.905], [3.04, 4.478, 12.894], [9.53, 8.482, 6.249], [0.432, 0.506, 7.578], [6.58, 5.996, 5.963], [1.726, 0.815, 5.3], [2.918, 5.811, 9.93], [4.114, 5.325, 6.896], [0.811, 6.047, 8.589], [7.326, 1.817, 5.624], [8.173, 7.928, 11.32], [5.51, 5.48, 12.551], [6.128, 1.939, 11.344], [6.874, 5.989, 13.25], [1.43, 6.865, 7.337], [8.596, 1.422, 14.794], [1.761, 5.754, 6.186], [9.24, 4.269, 13.81], [9.88, 2.182, 11.119], [8.563, 4.352, 5.354], [4.793, 3.578, 14.439], [5.712, 1.647, 7.738], [4.009, 8.241, 10.323], [5.797, 2.002, 6.167], [9.729, 4.522, 12.302], [2.737, 7.598, 7.968], [9.898, 2.016, 5.658], [8.778, 2.963, 21.716], [10.251, 9.962, 23.101], [4.701, 6.256, 17.677], [10.253, 2.962, 23.101], [2.414, 8.212, 21.998], [7.422, 8.339, 19.958], [1.047, 4.71, 23.468], [3.527, 6.462, 21.713], [10.185, 1.13, 19.508], [6.248, 6.464, 21.519], [9.106, 1.213, 23.529], [3.855, 4.712, 23.527], [8.776, 6.465, 21.717], [4.773, 4.651, 19.637], [5.942, 2.943, 19.377], [0.79, 6.216, 16.053], [1.046, 8.213, 23.471], [2.083, 2.915, 17.844], [6.247, 9.962, 21.52], [6.135, 9.961, 19.494], [4.077, 0.947, 16.044], [0.741, 6.434, 19.44], [1.001, 2.961, 21.513], [6.295, 1.212, 23.476], [3.529, 2.962, 21.712], [9.107, 8.214, 23.53], [5.001, 2.961, 23.103], [4.92, 8.519, 16.434], [7.664, 1.213, 22.005], [3.854, 1.213, 23.526], [8.279, 8.207, 16.237], [9.756, 3.063, 17.886], [7.666, 4.713, 22.003], [10.103, 9.716, 17.729], [5.834, 6.403, 19.459], [0.993, 9.881, 19.343], [0.998, 9.961, 21.514], [7.318, 4.616, 19.763], [0.999, 6.463, 21.514], [9.108, 4.715, 23.528], [8.654, 8.275, 18.282], [7.662, 8.214, 22.006], [2.416, 4.71, 21.998], [2.172, 1.204, 19.817], [3.295, 4.734, 17.97], [3.34, 1.312, 17.859], [10.146, 8.122, 19.646], [4.998, 9.962, 23.104], [2.18, 8.188, 19.854], [2.422, 4.924, 15.96], [2.136, 4.732, 19.736], [8.501, 4.676, 18.079], [2.415, 1.212, 21.997], [10.252, 6.463, 23.1], [2.03, 6.572, 17.802], [6.296, 4.711, 23.473], [4.903, 1.077, 19.119], [4.999, 6.461, 23.103], [6.25, 2.961, 21.519], [8.744, 1.214, 18.136], [4.441, 9.759, 13.224], [2.474, 9.956, 17.88], [3.854, 8.212, 23.525], [4.931, 8.309, 19.317], [1.046, 1.213, 23.468], [7.378, 1.256, 19.906], [7.17, 4.913, 16.46], [0.702, 8.022, 15.43], [0.706, 2.978, 19.382], [3.526, 9.962, 21.713], [8.775, 9.963, 21.716], [6.294, 8.212, 23.478], [9.769, 9.369, 15.644], [1.338, 7.818, 10.52], [7.827, 6.589, 12.094], [5.081, 9.344, 11.506], [10.07, 4.764, 19.668], [4.668, 3.196, 17.565], [6.447, 6.982, 16.294], [9.319, 0.961, 16.172], [7.071, 1.767, 15.145], [2.44, 3.2, 14.433], [9.925, 6.262, 17.605], [8.782, 0.149, 11.93], [8.974, 0.052, 13.942], [7.368, 6.642, 18.189], [6.48, 7.051, 14.358], [7.263, 2.748, 17.841], [3.509, 8.124, 17.882], [7.455, 10.02, 18.003], [5.422, 10.114, 15.045], [6.126, 3.283, 16.023]]}, "run_times": ["melt and quench of 2 cells with the learned potential PET-MAD, 64 runs (164 atoms): 3,296 to 5,388 s each on 4 vCPUs (AMD EPYC).", "r²SCAN relaxation, 126 runs (164 atoms): 92 to 1,962 s each on 16 vCPUs (AMD EPYC, Intel Xeon).", "HSE06 single point, 4 runs (164 atoms): 405 to 858 s each on 16 vCPUs (AMD EPYC, Intel Xeon)."]}